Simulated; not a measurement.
{"formula": "NiCr2O4", "space_group": "Cm", "property": "the elastic constants, and the bulk, shear and Young's moduli", "method": {"name": "small strains, starting from the crystal as relaxed in r²SCAN", "program": "our DFT code", "run_in": "r²SCAN", "as_run": ["Our DFT code strained the relaxed crystal, in r²SCAN."], "by_quantity": ["bulk modulus: r²SCAN, Hill's mean", "elastic constant C₁₁, elastic constant C₁₂, elastic constant C₁₃, elastic constant C₃₃, elastic constant C₄₄, elastic constant C₆₆: r²SCAN; in the listed cell's axes, as a mean over any domains of the calculated Imma structure"], "in_general": "The cell is strained slightly along each independent direction, its atoms are relaxed, and the elastic constants are read from the stresses, in the ground state's own method and magnetic order. The moduli are Hill's means for a dense polycrystal at 0 K. They say how a perfect crystal gives at first, and nothing of when it yields or breaks. Our DFT code, VASP or ABINIT gives the forces and stresses, and our own scripts fit the constants to them. Outside our DFT code they also relax the atoms, and they correct VASP's stress for its cutoff."}, "notes": ["Our DFT code strained the relaxed crystal, in r²SCAN."], "structure": {"cell": {"a": 9.981, "b": 5.859, "c": 6.066, "beta": 126.67}, "sites": [["Ni", "2a", 0, 0, 0], ["Ni", "2a", 0.2746, 0, 0.7781], ["Cr", "2a", 0.6344, 0, 0.3878], ["Cr", "2a", 0.6389, 0, 0.8931], ["Cr", "4b", 0.3866, 0.2508, 0.39], ["O", "2a", 0.3897, 0, 0.1765], ["O", "2a", 0.392, 0, 0.6122], ["O", "2a", 0.8826, 0, 0.6036], ["O", "2a", 0.8841, 0, 0.1691], ["O", "4b", 0.1337, 0.2749, 0.6382], ["O", "4b", 0.1378, 0.2767, 0.1418]], "relaxed_in": "r²SCAN", "starting_structure": "a measured one from the Crystallography Open Database"}, "values": {"bulk_modulus_in_GPa": 189, "shear_modulus_in_GPa": 63, "Young's_modulus_in_GPa": 171}, "notes_on_the_results": {"notes": ["Elastic constants in GPa (atoms relaxed under strains of about 1%, x along a and y in the plane of a and b): C₁₁ = 263, C₁₂ = 134, C₁₃ = 156, C₂₂ = 326, C₂₃ = 140, C₃₃ = 322, C₄₄ = 56.9, C₅₅ = 50.3, C₆₆ = 69.7, C₁₅ = −32.6, C₂₅ = −2.5, C₃₅ = −40.3, C₄₆ = 16.7.", "A polycrystal, by Hill's mean: bulk modulus 189 GPa, shear modulus 63.3 GPa, Young's modulus 171 GPa, Poisson's ratio 0.35."]}, "run_times": {"this_calculation": ["Our DFT code, r²SCAN relaxation in a fixed cell for the elastic constants, 9 runs (28 atoms, 64 k-points, spin-polarised): from 42 s (4 steps) to 3.6 min (5 steps) on 16 vCPUs, summing to 12 min."]}}